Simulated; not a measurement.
{"formula": "Ti4WGa3", "space_group": "I4/mmm", "property": "electric field gradients and quadrupole couplings", "method": {"name": "r²SCAN", "program": "dft", "known_error": "In our tests on 74 crystals, 83 quadrupole couplings of various elements lay typically 10% from the measured ones, and within 25% four times in five, though small ones can be far off."}, "notes": ["The gradients are for atoms at rest. Vzz is the tensor's principal value of largest size. A coupling is the size of eQVzz/h, for the isotope's tabulated quadrupole moment Q (Stone, IAEA, INDC(NDS)-0833, 2021). A site's number counts its element's sites in the structure's order.", "Spin–orbit coupling is left out, which can move the gradients at and beside W. In our tests it moved some heavy elements' by next to nothing, and Bi's in Bi₂Se₃ by over half.", "We haven't compared a gradient at W with measurement, so the known error doesn't cover it."], "caution": "Some of these results are doubtful; see the notes after them.", "values": {"sites": {"Ti": {"Vzz_1e21_V_per_m2": -3.79, "asymmetry": 0.64, "isotope": "49Ti", "quadrupole_coupling_size_MHz": 22.6, "highest_NQR_line_MHz": 4.64}, "W": {"Vzz_1e21_V_per_m2": 2.14, "asymmetry": 0.0}, "Ga1": {"Vzz_1e21_V_per_m2": 2.29, "asymmetry": 0.0, "Vzz_axis": "along c", "isotope": "69Ga", "quadrupole_coupling_size_MHz": 9.48, "highest_NQR_line_MHz": 4.74}, "Ga2": {"Vzz_1e21_V_per_m2": -2.95, "asymmetry": 0.0, "Vzz_axis": "along c", "isotope": "69Ga", "quadrupole_coupling_size_MHz": 12.2, "highest_NQR_line_MHz": 6.1}}}, "structure": {"cell": {"a": 4.409, "c": 12.821}, "sites": [["Ti", "8g", 0, 0.5, 0.1233], ["W", "2a", 0, 0, 0], ["Ga", "2b", 0, 0, 0.5], ["Ga", "4e", 0, 0, 0.2423]], "relaxed_in": "r²SCAN", "starting_structure": "a calculated one from the Alexandria database"}, "ground_state": {"method": "r²SCAN", "program": "dft", "energy_above_hull_meV_per_atom": 44, "magnetic_order": "none"}, "notes_on_the_results": {"notes": ["By Löwdin's projections, Ga1's p orbital along the axis of Vzz holds 0.85 electrons, and the two across it 0.93 each on average; Ga2's p orbital along the axis of Vzz holds 0.93 electrons, and the two across it 0.84 each on average. These counts move charge from anions to cations, so they compare only between sites with like neighbours, and to about 0.03 electron. In our tests an imbalance of under 0.2 electron followed the gradient poorly.", "At Ti and W, a coarser mesh of k-points may change the gradient by up to a quarter, or by 0.04 × 10²¹ V/m² where it is small."]}, "run_times": {"this_property": ["r²SCAN single point with electric field gradients (8 atoms, 3,200 k-points): 11 s on 16 vCPUs (AMD EPYC).", "r²SCAN single point with electric field gradients (8 atoms, 1,600 k-points): 28 s on 4 vCPUs (AMD EPYC).", "r²SCAN single point (8 atoms, 800 k-points): 23 s on 4 vCPUs (AMD EPYC).", "Together these used 6.3 vCPU-minutes."]}}